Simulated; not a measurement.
{"formula": "Fe5Sn7", "space_group": "I4mm", "property": "altermagnetism and spin splitting", "method": {"name": "r²SCAN", "program": "dft", "known_error": "Its classing of a given order agreed with a second analysis for all 137 antiferromagnets in our tests, so it is as sure as the calculated order and structure."}, "notes": ["The values leave out spin–orbit coupling.", "The remaining notes are on the crystal's structure and ground state.", "r²SCAN puts the magnetic metals Cr, Fe and Co too low in energy beside many of their compounds, so one that has been made can seem unstable, most of all where that element is among its competing phases. r²SCAN puts grey tin, the reference for Sn, about 0.1 eV per atom too far below white tin, the metal (against the real difference in Mehl et al., arXiv:2010.07168). So a metal's formation energy can be about 0.1 eV too high for each Sn atom, as our fit to measured intermetallics also finds, with a wide scatter. That changes its energy above the hull only where elemental Sn is a competing phase.", "r²SCAN can give a metal moments that are too large, or that the real one lacks, and can choose the wrong order."], "structure": {"cell": {"a": 8.435, "c": 6.578}, "sites": [["Fe", "2a", 0, 0, 0], ["Fe", "8d", 0.2089, 0, 0.2824], ["Sn", "2a", 0, 0, 0.6032], ["Sn", "4b", 0, 0.5, 0.061], ["Sn", "8c", 0.2185, 0.2185, 0.9566]], "relaxed_in": "r²SCAN", "starting_structure": "a calculated one from the Alexandria database"}, "values": {"is_altermagnet": false, "largest_spin_moment_within_a_sphere_μB": 2.64}, "ground_state": {"method": "r²SCAN", "program": "dft", "energy_above_hull_meV_per_atom": 156, "magnetic_order": "antiferromagnetic"}, "notes_on_the_results": {"notes": ["In the calculated order, spins are parallel out to 3.52 Å, and opposed in half of the Fe2–Fe2 pairs at 4.78 Å and in all at 4.91 Å. An element's sites are numbered as they come in the structure. The real crystal's pattern can be another.", "It isn't an altermagnet, since a translation takes one spin's atoms to the other's, which makes the two spins' bands the same at every k-point. None of the orders that were searched is one."]}}